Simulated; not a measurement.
{"formula": "BaYCuS3", "space_group": "Cmcm", "property": "Raman spectrum", "method": {"name": "harmonic modes at Γ, from force constants, Born charges and Raman tensors by perturbation theory in r²SCAN, with Placzek's formula for a powder's areas at 532 nm and 300 K, off resonance", "program": "The DFT code, with our own scripts for the modes, their symmetries and their areas", "known_error": "In our tests on 40 insulators, half of 110 measured Raman lines were met within 1.4%, and nine in ten within 7%; the line of largest area was the one that is measured strongest in 8 of 10 crystals (whose spectra we took from memory), and no efficiency was set against a measured one."}, "notes": ["Strongest means of largest area. Widths aren't calculated, and a narrow line may stand taller.", "Only a few kinds of bond are examined in naming a mode's motion, so it may also stretch others.", "The remaining notes are on the crystal's structure and ground state.", "r²SCAN puts Cu's and Ag's filled d levels too high, so such a compound's gap is typically 0.6 to 1.1 eV too narrow, and can close."], "caution": "Some of these results are doubtful; see the notes after them.", "structure": {"cell": {"a": 4.012, "b": 13.524, "c": 10.242}, "sites": [["Ba", "4c", 0, 0.256, 0.25], ["Y", "4a", 0, 0, 0], ["Cu", "4c", 0, 0.5322, 0.25], ["S", "4c", 0, 0.9347, 0.25], ["S", "8f", 0, 0.3687, 0.5644]], "relaxed_in": "r²SCAN", "starting_structure": "a calculated one from the Materials Project"}, "values": {"lines_allowed_by_symmetry": 15, "strongest_line_cm-1": 65, "strongest_line_percent_of_area": 19, "strongest_line_efficiency_1e-9_per_cm_per_sr": 130, "total_efficiency_1e-9_per_cm_per_sr": 700, "lines": [{"frequency_cm-1": 65, "symmetry": "B1g", "area_percent_of_strongest": 100, "kinetic_energy_and_motion": "Ba 64%, Cu 29%"}, {"frequency_cm-1": 71, "symmetry": "Ag", "area_percent_of_strongest": 77, "kinetic_energy_and_motion": "Ba 56%, Cu 33%"}, {"frequency_cm-1": 73, "symmetry": "B3g", "area_percent_of_strongest": 27, "kinetic_energy_and_motion": "Ba 94%"}, {"frequency_cm-1": 87, "symmetry": "B1g", "area_percent_of_strongest": 48, "kinetic_energy_and_motion": "Cu 65%, Ba 33%"}, {"frequency_cm-1": 110, "symmetry": "B3g", "area_percent_of_strongest": 14, "kinetic_energy_and_motion": "Cu 80%, S 17%"}, {"frequency_cm-1": 111, "symmetry": "Ag", "area_percent_of_strongest": 85, "kinetic_energy_and_motion": "Cu 50%, Ba 43%"}, {"frequency_cm-1": 206, "symmetry": "B1g", "area_percent_of_strongest": 11, "kinetic_energy_and_motion": "S 94%"}, {"frequency_cm-1": 211, "symmetry": "B2g", "area_percent_of_strongest": 11, "kinetic_energy_and_motion": "S 100%"}, {"frequency_cm-1": 221, "symmetry": "Ag", "area_percent_of_strongest": 46, "kinetic_energy_and_motion": "S 83%, Cu 16%; stretches Cu–S"}, {"frequency_cm-1": 227, "symmetry": "B1g", "area_percent_of_strongest": "<1", "kinetic_energy_and_motion": "S 97%; stretches Cu–S"}, {"frequency_cm-1": 229, "symmetry": "B3g", "area_percent_of_strongest": 17, "kinetic_energy_and_motion": "S 91%"}, {"frequency_cm-1": 259, "symmetry": "Ag", "area_percent_of_strongest": 62, "kinetic_energy_and_motion": "S 99%"}, {"frequency_cm-1": 264, "symmetry": "B3g", "area_percent_of_strongest": 13, "kinetic_energy_and_motion": "S 88%; stretches Cu–S"}, {"frequency_cm-1": 289, "symmetry": "Ag", "area_percent_of_strongest": 21, "kinetic_energy_and_motion": "S 99%"}, {"frequency_cm-1": 318, "symmetry": "B3g", "area_percent_of_strongest": 3, "kinetic_energy_and_motion": "S 100%"}], "optical_modes_by_where_symmetry_allows_them": {"Raman": "5Ag + 4B1g + B2g + 5B3g", "infrared": "6B1u + 6B2u + 4B3u", "neither Raman nor infrared": "2Au"}, "mean_electronic_permittivity": 6.03}, "ground_state": {"method": "r²SCAN", "program": "dft", "energy_above_hull_meV_per_atom": 0, "magnetic_order": "none"}, "notes_on_the_results": {"notes": ["The line at 111 cm⁻¹ is 85% as strong as the strongest, so a small error could make them change places.", "In the vibration at 65 cm⁻¹, with the largest move of an atom taken as 0.1 Å, the first-order changes of length include −0.03 to +0.03 Å for Cu–S (2.33 to 2.40 Å long, and changing most at 2.40) and −0.05 to +0.05 Å for Ba–S (3.14 to 3.56 Å long, and changing most at 3.24).", "With a least direct gap of only 1.59 eV in r²SCAN, the Raman strengths are rough, and in our test a gap of 1.2 eV gave ZnO the wrong strongest line. They grow fast as a gap narrows, so any error in the gap shows in them, and a laser of 2.33 eV that is near the real gap, or above it, gives other strengths, by resonance.", "A separate calculation of its harmonic spectrum, by frozen waves, found no imaginary mode at its own wavevectors."]}, "run_times": {"this_property": ["r²SCAN DFPT Γ-point phonons, permittivity and Born charges with their ground state (12 atoms, 81 k-points, further k-points of its own for the field's response): 58 s on 16 vCPUs (AMD EPYC).", "r²SCAN DFPT Raman tensors and χ⁽²⁾ with their ground state (12 atoms, 108 k-points, 400-point k-mesh for the density and further k-points of its own for the field's response): 3.5 min on 16 vCPUs (AMD EPYC).", "Together these used 71 vCPU-minutes."]}}